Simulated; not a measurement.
{"formula": "NaAsF6", "space_group": "R-3", "property": "surface energy and band edges", "of": {"face": "(0 0 0 1)", "termination": "half a plane of Na, with 3 F at 1.35 Å beneath it as cut"}, "method": {"name": "r²SCAN on a slab, with HSE06 for the band edges that are marked so", "program": "dft", "known_error": "In our tests on ten faces, ionisation energies were on average 0.4 eV off in HSE06 and 0.8 in r²SCAN, and up to 1.1 and 1.7 too low (MgO), and seven faces' affinities 0.3 and 0.4 eV off on average, and up to 0.9 and 1.2; the surface energy is untested."}, "notes": ["The band edges are the crystal's own, and leave out the face's states in the gap.", "The cut leaves half of one plane on each side, and a face that ends in a whole plane can have very different values.", "The cut breaks 13.0 Na–F (2.29 Å) bonds per nm², for the two new faces together.", "The slab is bare and stoichiometric. A learned potential (PET-OMat) chose its cut and starting positions, from which r²SCAN relaxed it, with its middle held. A reconstruction may have been missed.", "The remaining notes are on the crystal's structure and ground state.", "The gap of a halide in r²SCAN is typically 25 to 35% too narrow, by our tests."], "caution": "Some of these results are doubtful; see the notes after them.", "structure": {"cell": {"a": 5.154, "c": 14.157}, "sites": [["Na", "3a", 0, 0, 0], ["As", "3b", 0, 0, 0.5], ["F", "18f", 0.0112, 0.2806, 0.571]], "relaxed_in": "r²SCAN", "starting_structure": "a calculated one from the Materials Project", "slab": {"atoms": 80, "thickness_A": 23.6, "surface_cell": {"a": 5.15, "b": 8.93, "gamma": 90.0}}}, "values": {"surface_energy_J_per_m2": 0.28, "ionisation_energy_eV": 10.54, "electron_affinity_eV": 3.86, "ionisation_energy_hse06_eV": 11.77, "electron_affinity_hse06_eV": 3.48, "gap_at_face_eV": 6.22, "filled_surface_states_above_valence_top_eV": 0.46, "tensile_surface_stress_averaged_over_directions_N_per_m": -0.6, "outer_atoms_move_out_from_slab_middle_A": {"Na": -1.7}}, "ground_state": {"method": "r²SCAN", "program": "dft", "energy_above_hull_meV_per_atom": 0, "magnetic_order": "none"}, "notes_on_the_results": {"notes": ["Relaxing moves Na atoms by up to 1.7 Å, so the values are of a face that has rearranged, and may no longer end as it was cut.", "The gap is wider than any in our tests, so the band edges may be off by more than in those."]}, "run_times": {"this_property": ["The learned potential PET-OMat, first guess at the structure, which DFT may not use (8 atoms): 9 s on 4 vCPUs (AMD EPYC).", "The learned potential PET-OMat, screening and relaxations of candidate slabs, 3 runs (at most 128 atoms): from 72 s (1 face) to 9.9 min (14 faces) on 16 vCPUs (AMD EPYC), summing to 13 min.", "r²SCAN relaxation in a fixed cell, 6 runs (cell with vacuum): from 9 s (24 atoms, 12 k-points, 4 steps) to 39 s (80 atoms, 8 k-points, 5 steps) on 16 vCPUs (AMD EPYC), summing to 2.3 min.", "r²SCAN single point, 6 runs: from 8 s (8 atoms, 108 k-points) to 25 s (24 atoms, 16 k-points, cell with vacuum) on 4 vCPUs (AMD EPYC), summing to 90 s.", "r²SCAN single point, 6 runs (cell with vacuum): from 10 s (32 atoms, 12 k-points) to 31 s (80 atoms, 12 k-points) on 16 vCPUs (AMD EPYC), summing to 1.7 min.", "r²SCAN single point with band energies, 3 runs (cell with vacuum): from 32 s (40 atoms, 16 k-points, bands at 38 k-points) to 71 s (80 atoms, 12 k-points, bands at 29 k-points) on 16 vCPUs (AMD EPYC), summing to 2.4 min.", "r²SCAN single point with band energies (8 atoms, 4×4×4 k-mesh, bands at 1 k-point): 5 s on 4 vCPUs (AMD EPYC).", "HSE06 single point (8 atoms, 4×4×4 k-mesh): 9 s on 16 vCPUs (AMD EPYC).", "HSE06 single point, 3 runs (cell with vacuum): from 31 s (24 atoms, 9 k-points) to 47 s (48 atoms, 6 k-points) on 16 vCPUs (AMD EPYC), summing to 1.9 min.", "Together these used 5.9 vCPU-hours.", "These runs were for 3 cuts of its faces together."]}}